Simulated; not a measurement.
{"formula": "Ti12In3Bi", "space_group": "Pmmm", "property": "magnetic moments under pressure", "method": {"name": "r²SCAN, from cells of slightly less and more volume with the shape and atoms relaxed, at 0 K", "program": "dft", "known_error": "In our tests of r²SCAN on three strongly magnetic metals, the net moment's fall with pressure was within 12% of the measured one in two of them, but three times too small in YFe₂, and in 29 crystals whose d ln m/d ln V was 1 or more, another meta-GGA found no magnetic order in half, and typically differed by a factor of two in the rest."}, "notes": ["The values leave out spin–orbit coupling.", "The remaining notes are on the crystal's structure and ground state.", "r²SCAN can give a metal moments that are too large, or that the real one lacks, and can choose the wrong order."], "caution": "Some of these results are doubtful; see the notes after them.", "structure": {"cell": {"a": 5.296, "b": 5.293, "c": 10.597}, "sites": [["Ti", "2i", 0.2506, 0, 0], ["Ti", "2j", 0.245, 0, 0.5], ["Ti", "2r", 0, 0.5, 0.1252], ["Ti", "2r", 0, 0.5, 0.3729], ["Ti", "4v", 0.5, 0.2483, 0.2461], ["In", "1f", 0.5, 0.5, 0], ["In", "2q", 0, 0, 0.2504], ["Bi", "1h", 0.5, 0.5, 0.5]], "relaxed_in": "r²SCAN", "starting_structure": "a calculated one from the Alexandria database"}, "values": {"log_moment_slope_with_log_volume": null, "hydrostatic_bulk_modulus_GPa": null}, "ground_state": {"method": "r²SCAN", "program": "dft", "energy_above_hull_meV_per_atom": 8, "magnetic_order": "ferromagnetic", "kind_of_order_is_decided_in_this_method": false}, "notes_on_the_results": {"notes": ["Those differ slightly, which adds to the error of any difference between the runs, and can by itself fail a check.", "Under pressure the energy jumps in a strained cell, as it does where the electrons end in another state, so no slope is given.", "Its elastic constants didn't settle whether the structure is mechanically stable, and these results are for it with its symmetry kept.", "The remaining notes are on the crystal's structure and ground state.", "The magnetic order is undecided, since the lowest states are too close to rank with confidence."]}, "run_times": {"this_property": ["r²SCAN relaxation in a fixed cell, 3 runs (16 atoms, 294 k-points, spin-polarised): from 2.2 min (2 steps) to 2.9 min (4 steps) on 16 vCPUs, summing to 7.5 min.", "r²SCAN relaxation in a fixed cell (16 atoms, 294 k-points, spin-polarised, 4 steps): 19 min on 32 vCPUs (Intel Xeon).", "Together these used 12 vCPU-hours."]}}